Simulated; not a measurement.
{"formula": "CaBi2HfO6", "space_group": "R3", "property": "point defect", "of": {"defect": "O vacancy", "site": ["O", "9b", 0.0284, 0.7519, 0.6079]}, "method": {"name": "DD-RSH-CAM supercell at one k-point, with the atoms held where r²SCAN left them after a search in PBEsol, and corrected for its size", "program": "VASP 6.6.1, with our DFT code for the band gap and the permittivities, and pydefect 0.10.1 for the correction", "known_error": "Seven anion vacancies' levels were 0.2 eV from measured ones on average."}, "notes": ["The remaining notes are on the crystal's structure and ground state.", "With spin–orbit coupling a gap in r²SCAN is usually too narrow, so it needn't be nearer the real one than the gap without."], "caution": "Some of these results are doubtful; see the notes after them.", "structure": {"cell": {"a": 5.913, "c": 14.847}, "sites": [["Ca", "3a", 0, 0, 0], ["Bi", "3a", 0, 0, 0.2172], ["Bi", "3a", 0, 0, 0.7148], ["Hf", "3a", 0, 0, 0.5053], ["O", "9b", 0.0123, 0.4195, 0.78], ["O", "9b", 0.0284, 0.7519, 0.6079]], "relaxed_in": "r²SCAN", "starting_structure": "a calculated one from the Alexandria database"}, "values": {"host_band_gap_eV": 4.96, "stable_charges": [2, 0], "further_charges_may_be_stable": true, "transition_levels": [{"charges": "+2/0", "above_valence_band_eV": 3.1, "below_conduction_band_eV": 1.86}]}, "ground_state": {"method": "r²SCAN", "program": "our DFT code", "energy_above_hull_meV_per_atom": 54, "magnetic_order": "none"}, "notes_on_the_results": {"notes": ["Charges from +2 to 0 were calculated, in a supercell of 60 atoms whose images lie 10.3 Å apart. There, at one mean-value k-point, away from Γ, VASP relaxed seven defect structures with PBEsol, and then, with r²SCAN, the best at each charge that the defect held. A relaxation stops, often at its first step in the second functional, once it is predicted to gain under 4 meV more in the first or 8 meV in the second, and that gain is counted. One that runs out of steps may have up to 50 meV left. The size correction (after Kumagai and Oba) uses a static permittivity of 24 to 36 by axis. Of two sites it is on the one that is lowest at a charge of +2, by 0.64 eV in PBEsol. Its other charges were started only there, and on another site its levels may differ.", "VASP then ran DD-RSH-CAM on three of the defect's structures and on the perfect cell, with the atoms held. Those are the states that were stable in r²SCAN or might become so, and the hybrid hasn't tested any other charge. The valence-band top is the perfect cell's highest level, moved by r²SCAN's step from its k-point to the true top, and the gap of 5.0 eV is DD-RSH-CAM's by our DFT code. These values leave out spin–orbit coupling, which narrows the ground state's gap by 0.59 eV. DD-RSH-CAM's share of exact exchange falls from 100% at short range to 20% at long range, which is the inverse of the crystal's electronic permittivity, and is half way between at 0.4 Å. Where a band edge is made of d levels whose shell isn't full, DD-RSH-CAM's gap can be far too wide: by 1 to 3 eV in the monoxides from MnO to NiO (Liu et al., 2020, J. Phys.: Condens. Matter 32, 015502). In our tests it is 0.7 eV too wide in TiO₂, whose shell is empty, and in LiCoO₂, whose cobalt has no moment, it is 6.5 eV where HSE06 gives 4.2.", "As the Fermi level rises through the gap, the defect's charge goes from +2 to 0. (+2/0) lies 3.10 eV above the valence-band top and 1.86 eV below the conduction-band bottom. It takes more than one electron at once (negative U), and there the charge +1 lies 0.18 eV higher. No negative state was found to be stable in the gap.", "Counting from the valence-band top, the study from r²SCAN's energies, in HSE06's gap of 4.3 eV, has (+2/0) at 2.61 eV. That puts (+2/0) 1.67 eV below HSE06's conduction-band bottom.", "At a charge of +2, its nearest Hf (at first 2.18 Å away) moves about 0.15 Å outwards, its 2 nearest Bi (at first 2.22 to 2.48 Å away) move by up to 0.3 Å outwards, and its nearest Ca (at first 2.27 Å away) moves about 0.1 Å outwards. At a charge of 0, its nearest Hf (at first 2.18 Å away) moves about 0.15 Å outwards, its 2 nearest Bi (at first 2.22 to 2.48 Å away) move by up to 0.3 Å inwards, and its nearest Ca (at first 2.27 Å away) moves about 0.1 Å outwards.", "No run was made at a negative charge, since the search stops where PBEsol shows no level of the defect's own for more electrons, so such a state isn't ruled out.", "The remaining notes are on the crystal's structure and ground state.", "Without spin–orbit coupling, a wide gap in r²SCAN of an oxide of Bi is typically within about 10% of the measured edge of absorption."]}, "run_times": {"this_property": ["Our DFT code, r²SCAN DFPT permittivity and Born charges with their ground state (10 atoms, 4×4×4 k-mesh, further k-points of its own for the field's response): 11 s on 16 vCPUs (AMD EPYC).", "Our DFT code, RPA@r²SCAN dielectric matrix at one q-point with its ground state (10 atoms, 4 k-points, 1,345 empty bands, 150 eV screening cutoff): 13 s on 16 vCPUs (AMD EPYC).", "Our DFT code, DD-RSH-CAM single point (10 atoms, 50 k-points): 33 s on 16 vCPUs (AMD EPYC).", "Our DFT code, DD-RSH-CAM's screened stand-in single point with band energies (10 atoms, 50 k-points, bands at 2 k-points): 48 s on 16 vCPUs (AMD EPYC).", "Our DFT code, r²SCAN single point (10 atoms, 4×4×4 k-mesh): 7 s on 4 vCPUs (AMD EPYC).", "Our DFT code, HSE06 single point with band energies (10 atoms, 50 k-points, bands at 2 k-points): 36 s on 16 vCPUs (AMD EPYC).", "Our DFT code, r²SCAN single point with band energies (10 atoms, 5×5×5 k-mesh, bands at 4 k-points): 10 s on 4 vCPUs (AMD EPYC).", "Our DFT code, r²SCAN DFPT Γ-point phonons, permittivity and Born charges with their ground state (10 atoms, 4×4×4 k-mesh, further k-points of its own for the field's response): 26 s on 16 vCPUs (AMD EPYC).", "pydefect, finite-size charge corrections, 9 runs: 2 to 3 s each on 4 vCPUs (AMD EPYC), summing to 21 s.", "Its runs, timed or not, include those on the perfect crystal, and the semilocal search for the defect's structures."]}}